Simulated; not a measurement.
{"formula": "Sm10Au3As8O10", "space_group": "I4/m", "property": "plasma frequency and Fermi velocity", "method": {"name": "r²SCAN", "program": "Our DFT code and BoltzTraP2 26.3.1", "known_error": "In our tests on 28 metals, its plasma frequencies missed the measured ones by 13% in the median and were mostly too high, most of all in the magnets Fe and FeSn, at 1.7 and 2.6 times the measured."}, "notes": ["BoltzTraP2 interpolated the bands from 383 irreducible k-points. The sums over the Fermi surface are at 300 K, without spin–orbit coupling. The plasma frequency is Drude's, unscreened. All electrons are taken to have one mean free path λ, which isn't calculated. Correlations that make electrons heavier are left out.", "The remaining notes are on the crystal's structure and ground state.", "Sm is calculated as trivalent, with its 4f electrons held in the core, so their moment and levels are left out. Its PAW file is pslibrary's, regenerated with an added f projector that was set by agreement with VASP.", "The ground state's values with spin–orbit coupling are our DFT code's without it, plus the changes that VASP finds in r²SCAN, since our DFT code can't add it with our PAW files that hold 4f electrons in the core."], "caution": "Some of these results are doubtful; see the notes after them.", "structure": {"cell": {"a": 9.126, "c": 14.411}, "sites": [["Sm", "4e", 0, 0, 0.3369], ["Sm", "16i", 0.0994, 0.2948, 0.1759], ["Au", "2a", 0, 0, 0], ["Au", "4c", 0, 0.5, 0], ["As", "8h", 0.1285, 0.7516, 0], ["As", "8h", 0.2666, 0.4059, 0], ["O", "4d", 0, 0.5, 0.25], ["O", "16i", 0.1005, 0.8027, 0.2543]], "relaxed_in": "r²SCAN", "starting_structure": "a calculated one from the Materials Project"}, "values": {"plasma_frequency_eV": 2.79, "rms_fermi_velocity_1e5_m_per_s": 10.8, "resistivity_times_mean_free_path_1e-16_ohm_m2": 68.6, "lowest_plasma_frequency_eV": 0.14, "highest_plasma_frequency_eV": 3.41, "resistivity_times_mean_free_path_along_best_axis_1e-16_ohm_m2": 45.8, "resistivity_times_mean_free_path_along_worst_axis_1e-16_ohm_m2": null}, "ground_state": {"method": "r²SCAN", "program": "our DFT code", "energy_above_hull_meV_per_atom": 0, "magnetic_order_without_4f_moments": "none"}, "notes_on_the_results": {"notes": ["The plasma frequency is 3.41 eV in the ab plane and 0.14 along c, with a root mean square of 2.79. On their own k-mesh, these sums have 0.049 states per eV and atom at the Fermi level.", "The resistivity times λ is 45.8 × 10⁻¹⁶ Ω m² in the ab plane and 29000 along c, with a harmonic mean of 68.6. A product of over 999 isn't given as a value, since it is only rough, and the k-mesh's noise can make it far too low.", "A plasma frequency under 0.2 eV may be mostly the k-mesh's noise."]}, "run_times": {"this_property": ["Our DFT code, r²SCAN single point with band energies, 7 runs (31 atoms, 75 k-points): from 18 s (bands at 21 k-points) to 2.5 min (bands at 320 k-points) on 16 vCPUs (AMD EPYC), summing to 12 min.", "BoltzTraP2, band interpolation and Boltzmann transport, 4 runs (31 atoms, 3 bands): from 2 s (144 irreducible k-points) to 4 s (383 irreducible k-points) on 4 vCPUs (AMD EPYC), summing to 12 s.", "Together these used 3.2 vCPU-hours."]}}